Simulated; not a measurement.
{"formula": "Cs3KTh2S6", "space_group": "C2/m", "property": "effective masses", "method": {"name": "r²SCAN+rVV10 without spin–orbit coupling or phonons, as the bare bands' conductivity masses, averaged over each edge's carriers at 300 K", "program": "The DFT code and BoltzTraP2 26.3.1", "known_error": "We have no test on the bands of thorium, whose masses depend strongly on the functional."}, "notes": ["A carrier's mass is the harmonic mean over directions.", "The distance to the next band is the least at one k-point, among the states within 0.1 eV of the edge.", "Values are capped at 50 mₑ. A heavier mass is only rough, and the interpolation's noise can make it far too light.", "In reality an actinide's 5f bands are much changed by spin–orbit coupling and by correlation, which are left out, so the figures for any edge that is made of them are only a rough guide.", "Coordinates of k are in the reciprocal axes of the conventional cell.", "The remaining notes are on the crystal's structure and ground state.", "The gap in r²SCAN+rVV10 is typically 20 to 30% too narrow, by our tests."], "values": {"electron_mass_mₑ": 0.77, "electron_masses_by_direction_mₑ": {"along b": 0.48, "along c": 0.61, "normal to the bc plane": 4.7}, "electron_density_of_states_mass_mₑ": 0.99, "effective_density_of_conduction_states_at_300_K_per_cm3": 2.5e+19, "conduction_bottom_at": "zone-boundary point k = (1, 0, 0)", "distance_to_the_next_conduction_band_eV": 0.33, "hole_mass_mₑ": 2.2, "hole_masses_by_direction_mₑ": {"along b": 1.0, "along c": 2.8, "normal to the bc plane": "over 50"}, "hole_density_of_states_mass_mₑ": 3.3, "effective_density_of_valence_states_at_300_K_per_cm3": 1.5e+20, "valence_top_at": "zone-boundary point k = (1, 0, 0)", "distance_to_the_next_valence_band_eV": 0.05}, "structure": {"cell": {"a": 20.28, "b": 4.277, "c": 9.487, "beta": 108.57}, "sites": [["Cs", "2a", 0, 0, 0], ["Cs", "4i", 0.348, 0, 0.6728], ["K", "2c", 0, 0, 0.5], ["Th", "4i", 0.3334, 0, 0.1724], ["S", "4i", 0.1731, 0, 0.64], ["S", "4i", 0.1821, 0, 0.041], ["S", "4i", 0.4695, 0, 0.2465]], "relaxed_in": "r²SCAN+rVV10", "starting_structure": "a calculated one from the Alexandria database"}, "ground_state": {"method": "r²SCAN+rVV10", "program": "dft", "energy_above_hull_meV_per_atom": 14, "magnetic_order": "none"}, "notes_on_the_results": {"notes": ["Holes, whose edge lies at the zone-boundary point k = (1, 0, 0): 1.00 mₑ along b, 2.78 along c and 82 normal to the bc plane, with a harmonic mean of 2.18. Their density-of-states mass, with all bands and valleys, is 3.26 mₑ. At the edge's own wavevector, the next band lies 0.11 eV lower. Among the states within 0.1 eV of the edge, that vertical distance falls to about 0.05 eV."]}, "run_times": {"this_property": ["r²SCAN+rVV10 single point with band energies, 5 runs (12 atoms, 24 k-points): from 10 s (bands at 50 k-points) to 37 s (bands at 320 k-points) on 16 vCPUs (Intel Xeon), summing to 1.8 min.", "BoltzTraP2, band interpolation and Boltzmann transport (12 atoms, 6 bands, 445 irreducible k-points): 4 s on 4 vCPUs (AMD EPYC).", "Together these used 29 vCPU-minutes."]}}